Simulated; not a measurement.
{"film": "amorphous In–Ga–Zn oxide (In:Ga:Zn = 3:1:1)", "defect": "one added H", "series": "Added H atoms in amorphous In–Ga–Zn oxide (In:Ga:Zn = 3:1:1), from site to site", "method": "Plane-wave PAW DFT in our DFT code, at the one k-point (¼, ¼, ¼) and at the film's own fixed lattice. r²SCAN found the structures, with the middle of a smooth cutoff at 330 eV in the searches and then at 540 eV. HSE06, DD-PBE0 and HISS are single points at those structures, at 510 eV. DD-PBE0 has 1/ε∞ = 0.26 of exact exchange, by the film's calculated ε∞, and HISS is a double range-separated hybrid. An even number of electrons was relaxed without spin, and then tested for a lower magnetic state in r²SCAN, but in the hybrids only at saddles with a narrow gap. \"HSE06, relaxed\" is no single point, but has each structure converged again in HSE06. At each charge DFT relaxed starting structures about the site, and for a full shell that stayed there a learned potential proposed more. The lowest form at the site was taken, which needn't be the lowest in the cell. Where hops were searched, it then settled, step by step, into any lower minimum that it reaches with its electrons kept, either over less than 0.2 eV or, if that minimum is no hop away, by a way no higher than its lowest hop. Values are for the settled form unless they say otherwise. H was searched throughout one sphere, of radius 3.5 Å about an O, so its forms lie at different places. At +1 it's a hydroxyl. At −1 it was searched as H⁻ on metal, and separately as a hydroxyl beside two electrons that metals trap within 4.2 Å of the H, and a level takes the lower of those in each method unless it says otherwise. That second search mostly began by drawing two metals together as the O between them made way. It had no learned potential, hops or settling, so how fast its form arises is unknown, and charge 0 wasn't started from it. A hop moves an O or H by over 1.5 Å to another site, or changes what an H is bonded to. It keeps any trapped electrons at every minimum and saddle on its way, and in r²SCAN has a barrier back of at least 0.15 eV. Its barrier is r²SCAN's highest saddle over the start, with no zero-point energy or correction for images. Where it has several, those within 0.1 eV of that one were tested too, and some lower ones, as where its prefactor is large. Its rate adds the waiting time over any of them that lengthens the wait by a quarter or more in some method. An untested one may still be the slowest. A rate is along that one way, and counts no time in any minimum but the start. A hop's end may fall further. A single hop may be undone, so these aren't the activation energies of diffusion. Climbing-image nudged elastic bands (NEBs) ran towards the likeliest neighbouring minima. A saddle was sought at each hump, and any that converged was relaxed down both sides, until saddles, or NEBs with no hump, joined the two ends, or a few rounds had run. The lowest hops found are given, with each sort of end in turn. Rates are from harmonic transition-state theory with quantum modes and no thermal expansion, times Skodje and Truhlar's tunnelling factor for a parabolic barrier. A prefactor is one saddle's rate divided by exp(−barrier/kT), so it includes the zero-point energy, which the barrier leaves out. Every method's rate has r²SCAN's prefactor, in which any other mode within 15 cm⁻¹ of zero counts as 15. The modes are the whole cell's, at the lower cutoff. Structures and charges are r²SCAN's. In, Ga and Zn count as bonded to O within 2.65, 2.35 and 2.5 Å, and to H within 2.45, 2.2 and 2.25. A bond to O is broken or made if it passes that by 0.15 Å on both sides. Coordinates are in Å from the O, the vacant site, the H or the middle of two H.", "film's_making": "The film is modelled by 8 cubic, periodic and stoichiometric cells of 168 atoms, with no surface and no hydrogen of their own. A learned potential cooled each from a melt, at 10 K/ps from 1,900 to 700 K, at no pressure. r²SCAN relaxed the cells to zero pressure, though a cube keeps a shear stress of about 1 GPa, and aged them: it put a vacancy (neutral, and +2) or a proton at each O, or a hydride beside each metal atom, relaxed, undid that and relaxed again, and kept any form that was over 0.04 eV lower with no O–O or metal–metal bond. A wider search can still find lower ones. A sputtered or ALD film isn't made so, and its structure may differ.", "known_errors": "At 34 sites r²SCAN's search was repeated with twice the effort and another seed. Of their 50 lowest barriers, 37 stayed within 0.05 eV. The rest moved by a median of 24%, and three several-fold, mostly as the defect began in another form. At the full cutoff and with opposite finite differences, 12 hops' r²SCAN prefactors moved by 0.08 of a decade (root mean square; 20%), but the harmonic approximation itself wasn't tested. Converged again in cells eight times as large, in r²SCAN at the lower cutoff, 61 barriers moved by 0.10 eV (root mean square; 12% of their mean), and most where the defect rearranges the film widely. Nine more had saddles whose filled level lay over r²SCAN's conduction edge or within 0.3 eV of it, and at least four of those ionised. Even with their electrons kept at the defect, the nine fell by 25% on average (17% in HSE06 at those structures), and two by over 75%. At the same structures, 31 r²SCAN barriers differed in VASP by 0.05 eV (root mean square; 6%). Against the RPA at the same structures, 36 barriers of defects with H were on average 12% lower in r²SCAN, and 7 to 8% in HSE06 and DD-PBE0, while HISS's scattered by 12%. For 24 of bare vacancies, the root mean square difference was 5% in HSE06 and DD-PBE0, 10% in r²SCAN and 14% in HISS. ", "lab_check": "We found no measurement of single hops in a film, or of H⁻'s, so only H⁺'s long-range diffusion was tested. For H⁺ in crystalline In₂O₃, HSE06's diffusivity at 450 °C was 6 times the measured one, within our bar of 30 times, but its activation energy was 44% (0.21 eV) too high, which misses our bar of 25%. In amorphous InGaZnO₄, HSE06's diffusivity (a geometric mean of eight cells) was off from four measured ones by a factor of 12 (from the logarithms' root mean square), within the bar of 30, being about 12 times too low at 100 °C and 19 times too high at 400. Its activation energy was 54% (0.44 eV) over the slope through those four, which misses the bar of 25%, and the other methods' were 46 to 68% over. The search was widened after the first comparison, in which HSE06 had a factor of 14 and 61%. The four are from one study, by way of a later paper's figure, of films rich in H whose ratio we took to be 1:1:1, and don't lie on one line: deuterium's slope up to 200 °C is 0.89 eV, and H's from 300 °C is 1.29. In crystalline ZnO, where we set no bar as measured slopes disagree, HSE06's diffusivity at 300 °C was about 85 times two measured ones, which traps may lower. Models of films' anneals and transistors' drift that were built on like calculations have missed their tests against measurements.", "cell": {"atoms": "In42 Ga14 Zn14 O98", "side_Å": 12.91, "film's_density_g/cm³": 6.27}, "site": "cell 7, site 151, an O that was chosen at random, apart from its cell's others", "charges": [{"charge": "+1", "start": {"hydrogen_is": "a hydroxyl", "hydrogen": [{"nearest_O_Å": 0.991, "next_O_Å": 1.72, "between_those_O_Å": 2.51, "nearest_O's_metals": "In at 2.10 Å (6 O), In at 2.11 Å (5 O), In at 2.25 Å (6 O)", "Bader_charge_e": 0.62}]}, "search": "13 relaxations at neighbouring places, 32 NEBs and 40 saddles", "hops": [{"hop": "the proton moves to another O", "saddles_on_the_way": 3, "at_the_highest": "a rearrangement on the way", "H_moves_Å": [1.71], "film's_change": {"furthest_move": "In by 2.03 Å", "move_over_0.5_Å": "3 In and 4 O", "bonds_broken": "7 In–O and 2 Zn–O", "bonds_made": "6 In–O, 3 Ga–O and 1 Zn–O"}, "saddle": {"its_unstable_mode_moves_most": "O", "hydrogen": [{"nearest_O_Å": 0.981, "next_O_Å": 1.78, "between_those_O_Å": 2.65, "nearest_O's_metals": "In at 2.06 Å (5 O)", "Bader_charge_e": 0.59}], "moving_O's_metals": "In at 2.06 Å (5 O)", "atoms_within_3.5_Å_of_the_moving_O_xyz": "O 0.00 0.00 0.00; H -0.37 0.07 -0.90; In -1.45 0.07 1.47; O -0.30 -0.54 -2.58; In 1.47 2.26 -0.53; In -0.04 -2.33 -1.60; O 2.01 1.03 -2.03; O -0.13 1.17 2.83; O -0.23 3.05 0.28; O -2.67 -1.62 0.76; O 2.34 -1.02 1.97; O 0.36 -3.28 0.22", "imaginary_wavenumber_cm⁻¹": 109}, "end": {"hydrogen_is": "a hydroxyl", "hydrogen": [{"nearest_O_Å": 0.971, "next_O_Å": 2.23, "between_those_O_Å": 3.16, "nearest_O's_metals": "In at 2.10 Å (5 O), In at 2.23 Å (6 O)", "Bader_charge_e": 0.59}]}, "end_over_the_start_eV": {"r²SCAN": 0.08, "HSE06": 0.07, "DD-PBE0": 0.07, "HISS": 0.12, "HSE06, relaxed": 0.05}, "barrier_eV": {"r²SCAN": 0.44, "HSE06": 0.4, "DD-PBE0": 0.41, "HISS": 0.48, "HSE06, relaxed": 0.38}, "barrier's_range_across_methods": {"eV": 0.1, "percent_of_their_mean": 23}, "zero-point_change_eV": -0.02, "rates": {"100 °C": {"prefactor_THz": 2.5, "log10_of_the_rate_per_second": {"r²SCAN": 6.4, "HSE06": 7.0, "DD-PBE0": 6.9, "HISS": 5.9, "HSE06, relaxed": 7.2}, "range_in_decades": 1.3, "H's_rate_over_D's": 1.0}, "250 °C": {"prefactor_THz": 2.5, "log10_of_the_rate_per_second": {"r²SCAN": 8.1, "HSE06": 8.5, "DD-PBE0": 8.5, "HISS": 7.8, "HSE06, relaxed": 8.7}, "range_in_decades": 1.0, "H's_rate_over_D's": 1.0}, "400 °C": {"prefactor_THz": 2.5, "log10_of_the_rate_per_second": {"r²SCAN": 9.1, "HSE06": 9.4, "DD-PBE0": 9.3, "HISS": 8.8, "HSE06, relaxed": 9.5}, "range_in_decades": 0.7, "H's_rate_over_D's": 1.0}}}, {"hop": "the proton moves to another O", "saddles_on_the_way": 3, "at_the_highest": "H turns on its O", "H_moves_Å": [2.78], "film's_change": {"furthest_move": "O by 0.98 Å", "move_over_0.5_Å": "5 O and 1 In", "bonds_broken": "4 In–O and 2 Zn–O", "bonds_made": "5 In–O, 3 Ga–O and 1 Zn–O"}, "saddle": {"its_unstable_mode_moves_most": "H", "hydrogen": [{"nearest_O_Å": 0.987, "next_O_Å": 1.78, "between_those_O_Å": 2.58, "nearest_O's_metals": "In at 2.12 Å (6 O), In at 2.19 Å (6 O), In at 2.21 Å (5 O)", "Bader_charge_e": 0.61}], "atoms_within_3.5_Å_of_the_moving_H_xyz": "H 0.00 0.00 0.00; O -0.47 -0.41 -0.76; O 1.21 1.29 0.22; O -0.76 -0.30 1.97; In 0.04 1.48 -1.59; In -0.70 -2.11 0.60; In 0.42 1.43 2.17; O 1.01 -2.65 -0.57; In -2.29 -0.83 -1.94; O -2.78 -1.75 -0.14; O -1.12 3.03 -0.75; Zn 2.42 -1.80 -1.65; O -1.98 1.20 -2.59", "imaginary_wavenumber_cm⁻¹": 388}, "end": {"hydrogen_is": "a hydroxyl", "hydrogen": [{"nearest_O_Å": 1.018, "next_O_Å": 1.51, "between_those_O_Å": 2.5, "nearest_O's_metals": "Zn at 2.02 Å (4 O), Zn at 2.18 Å (5 O), In at 2.23 Å (6 O)", "Bader_charge_e": 0.63}]}, "end_over_the_start_eV": {"r²SCAN": 0.28, "HSE06": 0.26, "DD-PBE0": 0.26, "HISS": 0.32, "HSE06, relaxed": 0.24}, "barrier_eV": {"r²SCAN": 0.62, "HSE06": 0.64, "DD-PBE0": 0.65, "HISS": 0.74, "HSE06, relaxed": 0.65}, "barrier's_range_across_methods": {"eV": 0.12, "percent_of_their_mean": 18}, "zero-point_change_eV": -0.07, "rates": {"100 °C": {"prefactor_THz": 28.0, "log10_of_the_rate_per_second": {"r²SCAN": 5.0, "HSE06": 4.8, "DD-PBE0": 4.7, "HISS": 3.4, "HSE06, relaxed": 4.7}, "range_in_decades": 1.6, "H's_rate_over_D's": 1.5}, "250 °C": {"prefactor_THz": 21.0, "log10_of_the_rate_per_second": {"r²SCAN": 7.3, "HSE06": 7.1, "DD-PBE0": 7.1, "HISS": 6.2, "HSE06, relaxed": 7.1}, "range_in_decades": 1.1, "H's_rate_over_D's": 1.4}, "400 °C": {"prefactor_THz": 19.0, "log10_of_the_rate_per_second": {"r²SCAN": 8.6, "HSE06": 8.5, "DD-PBE0": 8.4, "HISS": 7.7, "HSE06, relaxed": 8.4}, "range_in_decades": 0.9, "H's_rate_over_D's": 1.4}}}, {"hop": "the proton moves to another O", "saddles_on_the_way": 3, "H_moves_Å": [2.26], "film's_change": {"furthest_move": "O by 0.88 Å", "move_over_0.5_Å": "3 O and 2 In", "bonds_broken": "3 In–O and 2 Zn–O", "bonds_made": "5 In–O, 3 Ga–O and 1 Zn–O"}, "saddle": {"its_unstable_mode_moves_most": "H", "hydrogen": [{"nearest_O_Å": 1.162, "next_O_Å": 1.29, "between_those_O_Å": 2.39, "nearest_O's_metals": "In at 2.10 Å (6 O), In at 2.14 Å (6 O), In at 2.20 Å (5 O)", "Bader_charge_e": 0.6}], "atoms_within_3.5_Å_of_the_moving_H_xyz": "H 0.00 0.00 0.00; O -0.87 -0.47 -0.61; O 0.76 0.98 0.36; In -0.46 1.39 -1.50; In -1.11 -2.12 0.72; O -1.22 -0.42 2.16; In -0.04 1.28 2.33; O 0.60 -2.74 -0.45; In 2.92 0.98 0.16; Zn 2.01 -1.92 -1.54; O 2.89 -0.24 -1.63; In -2.66 -0.92 -1.81; O 0.23 0.38 -3.34; O -1.56 2.94 -0.61", "imaginary_wavenumber_cm⁻¹": 799}, "end": {"hydrogen_is": "a hydroxyl", "hydrogen": [{"nearest_O_Å": 0.973, "next_O_Å": 2.12, "between_those_O_Å": 2.7, "nearest_O's_metals": "In at 2.22 Å (6 O), In at 2.25 Å (5 O), In at 2.32 Å (6 O)", "Bader_charge_e": 0.58}]}, "end_over_the_start_eV": {"r²SCAN": 0.19, "HSE06": 0.23, "DD-PBE0": 0.24, "HISS": 0.34, "HSE06, relaxed": 0.23}, "barrier_eV": {"r²SCAN": 0.65, "HSE06": 0.67, "DD-PBE0": 0.68, "HISS": 0.81, "HSE06, relaxed": 0.67}, "barrier's_range_across_methods": {"eV": 0.16, "percent_of_their_mean": 23}, "zero-point_change_eV": -0.15, "other_saddles_that_slow_it": [{"over_r²SCAN's_highest_eV": {"r²SCAN": -0.02, "HSE06": -0.03, "DD-PBE0": -0.03, "HISS": -0.07}, "imaginary_wavenumber_cm⁻¹": 388, "zero-point_change_eV": -0.07, "prefactor_THz": {"100 °C": 28.0, "250 °C": 21.0, "400 °C": 19.0}}], "rates": {"100 °C": {"prefactor_THz": 500.0, "log10_of_the_rate_per_second": {"r²SCAN": 5.0, "HSE06": 4.7, "DD-PBE0": 4.6, "HISS": 3.3, "HSE06, relaxed": 4.7}, "range_in_decades": 1.7, "H's_rate_over_D's": 1.7}, "250 °C": {"prefactor_THz": 140.0, "log10_of_the_rate_per_second": {"r²SCAN": 7.2, "HSE06": 7.0, "DD-PBE0": 6.9, "HISS": 6.0, "HSE06, relaxed": 7.0}, "range_in_decades": 1.3, "H's_rate_over_D's": 1.7}, "400 °C": {"prefactor_THz": 73.0, "log10_of_the_rate_per_second": {"r²SCAN": 8.5, "HSE06": 8.3, "DD-PBE0": 8.2, "HISS": 7.5, "HSE06, relaxed": 8.3}, "range_in_decades": 1.0, "H's_rate_over_D's": 1.6}}, "notes": ["Its rates, and H's over D's (in r²SCAN), count the other saddle given too, while the barrier and the prefactor beside them are those of r²SCAN's highest alone. A height over it is from single points at both saddles, as the search left them, with spin tested only at a narrow gap. Relaxed HSE06 takes HSE06's."]}]}, {"charge": "−1", "start": {"hydrogen_is": "H on metal", "hydrogen": [{"nearest_O_Å": 2.571, "its_metals": "In at 1.83 Å (5 O), In at 2.29 Å (5 O)", "Bader_charge_e": -0.45}]}, "search": "22 relaxations at neighbouring places, 12 NEBs and 24 saddles", "ionising": "It can give electrons to the conduction band, as it becomes a hydroxyl. In r²SCAN the lowest such way found has its top 0.97 eV over the start. That is only an upper bound, and has no rate, since the band lies well over its true edge at this k-point.", "hops": [{"hop": "H moves among the metals", "saddles_on_the_way": 1, "H_moves_Å": [2.9], "film's_change": {"furthest_move": "O by 0.80 Å", "move_over_0.5_Å": "2 O", "bonds_broken": "1 Ga–O", "bonds_made": "1 In–O"}, "saddle": {"its_unstable_mode_moves_most": "H", "hydrogen": [{"nearest_O_Å": 2.269, "its_metals": "In at 1.77 Å (4 O), In at 2.37 Å (4 O)", "Bader_charge_e": -0.41}], "atoms_within_3.5_Å_of_the_moving_H_xyz": "H 0.00 0.00 0.00; In -1.03 -0.84 1.17; O 1.71 0.78 -1.27; In 0.23 -0.12 -2.35; O -2.27 -0.74 -0.73; In -2.17 1.37 -0.77; O 1.89 -0.45 1.98; O -0.61 2.77 -0.28; Zn 1.47 2.45 -0.24; In 2.99 -0.23 0.17; O -0.99 0.40 2.86; O -1.23 1.24 -2.71; O -0.33 -2.52 2.03; In 0.87 1.28 3.03", "imaginary_wavenumber_cm⁻¹": 121}, "end": {"hydrogen_is": "H on metal", "hydrogen": [{"nearest_O_Å": 2.275, "its_metals": "In at 1.78 Å (5 O), In at 2.12 Å (5 O)", "Bader_charge_e": -0.42}]}, "end_over_the_start_eV": {"r²SCAN": 0.2, "HSE06": 0.26, "DD-PBE0": 0.26, "HISS": 0.31, "HSE06, relaxed": 0.26}, "barrier_eV": {"r²SCAN": 0.37, "HSE06": 0.38, "DD-PBE0": 0.38, "HISS": 0.37, "HSE06, relaxed": 0.4}, "barrier's_range_across_methods": {"eV": 0.03, "percent_of_their_mean": 8}, "zero-point_change_eV": 0.0, "rates": {"100 °C": {"prefactor_THz": 0.34, "log10_of_the_rate_per_second": {"r²SCAN": 6.6, "HSE06": 6.4, "DD-PBE0": 6.4, "HISS": 6.5, "HSE06, relaxed": 6.2}, "range_in_decades": 0.4, "H's_rate_over_D's": 1.1}, "250 °C": {"prefactor_THz": 0.35, "log10_of_the_rate_per_second": {"r²SCAN": 8.0, "HSE06": 7.9, "DD-PBE0": 7.9, "HISS": 7.9, "HSE06, relaxed": 7.7}, "range_in_decades": 0.3, "H's_rate_over_D's": 1.1}, "400 °C": {"prefactor_THz": 0.36, "log10_of_the_rate_per_second": {"r²SCAN": 8.8, "HSE06": 8.7, "DD-PBE0": 8.7, "HISS": 8.8, "HSE06, relaxed": 8.6}, "range_in_decades": 0.2, "H's_rate_over_D's": 1.1}}}]}], "note_on_the_runs": "A run of rough relaxations has up to four, with the time of all and the steps of the longest.", "run_times": ["rough r²SCAN relaxations of a search, in our DFT code, 10 runs (169 atoms): 71 to 584 s each on 8 vCPUs (AMD EPYC, Intel Xeon).", "rough r²SCAN bands, with their saddles and descents, in our DFT code, 44 runs (169 atoms): 254 to 2,620 s each on 8 vCPUs (AMD EPYC, Intel Xeon).", "r²SCAN saddle search and single point, in our DFT code, 5 runs (169 atoms): 299 to 518 s each on 8 vCPUs (AMD EPYC).", "single points in HSE06, DD-PBE0, HISS, with the search for lower states, in our DFT code, 8 runs (169 atoms): 41 to 61 s each on one H200.", "HSE06 saddle search and single point, in our DFT code, 4 runs (169 atoms): 28 to 35 s each on one H200.", "r²SCAN relaxation and single point, in our DFT code, 4 runs (169 atoms): 232 to 292 s each on 8 vCPUs (AMD EPYC).", "HSE06 relaxation and single point, in our DFT code, 4 runs (169 atoms): 24 to 32 s each on one H200.", "the whole cell's rough r²SCAN force constants, by finite differences, in our DFT code, 6 runs (169 atoms): 157 to 264 s each on one H200.", "single points in r²SCAN, HSE06, DD-PBE0, HISS, with the search for lower states, in our DFT code, 2 runs (169 atoms): 42 to 49 s each on one H100."]}